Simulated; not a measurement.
{"formula": "SrCa2PuSe4", "space_group": "P2/m", "property": "relaxed structure and formation energy", "method": {"name": "r²SCAN+rVV10", "program": "dft", "known_error": "On compounds of Pa to Cm in our tests, with or without rVV10, it missed over 50 measured formation enthalpies by 0.07 to 0.08 eV per atom and 147 volumes by 2.2% on average."}, "notes": ["A learned potential took the relaxation's first steps, and DFT finished it. No distortion of lower symmetry was looked for, except any that an order of spins or orbitals brings, so the crystal may be unstable against one.", "The values with spin–orbit coupling rest on a further run, with no atom moved and the spins started along c. All the others leave it out. With Pa to Cm we haven't tested the coupling's effect on the formation energy against measurement, and it can differ much between functionals and between programs.", "The hull is built from a list of measured and predicted phases of these elements, in the same method. Most of those were relaxed by a learned potential and then loosely by DFT, which in a few left the potential's cell as it was.", "In our tests the cohesive energies of Th to Cm missed by up to 1 eV per atom.", "The density takes Pu's mass number as 244.", "The states at the Fermi level are averaged over about 0.1 eV.", "A label such as Ca1 counts that element's sites, in the structure's order.", "Our list of phases has no other structure of this formula, so none was compared.", "A partly filled 5f shell has several states in r²SCAN, and a calculation can end in one that is up to 0.1 eV per atom above the lowest, with another gap and another ranking of the magnetic orders. In our tests, r²SCAN's volumes for metals with moments on plutonium ran from 6% too small to 10% too large.", "The moments on plutonium are the spins alone, without the orbital moment, which opposes the spin and is usually as large or larger. The real moments on plutonium, and their order, may be quite different, and in many such metals they vanish. With five 5f electrons plutonium's real moment is about 1 μB at most, and with six it is zero, so a larger spin here doesn't mean a larger real moment.", "Plutonium has no stable isotope, so this crystal is radioactive.", "r²SCAN+rVV10 can give a metal moments that are too large, or that the real one lacks, and can choose the wrong order."], "caution": "Some of these results are doubtful; see the notes after them.", "values": {"formation_energy_eV_per_atom": -2.198, "energy_above_hull_meV_per_atom": 46, "cohesive_energy_eV_per_atom": 4.81, "band_gap_eV": 0.0, "states_at_fermi_level_per_eV_per_atom": 0.26, "unenhanced_sommerfeld_coefficient_mJ_per_K2_per_mol_of_atoms": 0.62, "density_g_per_cm3": 5.59, "volume_Å3_per_atom": 27.03, "magnetic_order": "ferromagnetic", "kind_of_order_is_decided_in_this_method": true, "net_moment_μB_per_formula_unit": 5.96, "formation_energy_with_spin_orbit_eV_per_atom": -2.169, "band_gap_with_spin_orbit_eV": 0.0, "states_at_fermi_level_with_spin_orbit_per_eV_per_atom": 0.55, "dimensions_of_bonding": 3, "is_polar": false, "nearest_neighbours_Å": {"Ca–Se": 2.94, "Pu–Se": 3.01, "Sr–Se": 3.06}, "neighbours": {"Sr": "6 Se at 3.06 Å [SrSe₆ octahedron]", "Ca1": "6 Se at 2.99 Å [CaSe₆ octahedron]", "Ca2": "6 Se (4 at 2.94 and 2 at 2.95 Å) [CaSe₆ octahedron]", "Pu": "6 Se (4 at 3.01 and 2 at 3.02 Å) [PuSe₆ octahedron]", "Se1": "3 Ca (1 at 2.95 and 2 at 2.99 Å), 2 Pu at 3.01 Å and 1 Sr at 3.06 Å", "Se2": "3 Ca (2 at 2.94 and 1 at 2.99 Å), 1 Pu at 3.02 Å and 2 Sr at 3.06 Å"}, "lowest_mixture_of_other_formulas": [{"formula": "CaSe", "space_group": "Fm-3m", "share_of_atoms": 0.5, "formation_energy_eV_per_atom": -2.337, "structure_is_from": "the Materials Project"}, {"formula": "PuSe", "space_group": "R-3m", "share_of_atoms": 0.25, "formation_energy_eV_per_atom": -1.914, "structure_is_from": "the Materials Project"}, {"formula": "SrSe", "space_group": "Fm-3m", "share_of_atoms": 0.25, "formation_energy_eV_per_atom": -2.388, "structure_is_from": "the Materials Project"}], "energy_above_that_mixture_meV_per_atom": 46}, "structure": {"cell": {"a": 7.359, "b": 4.226, "c": 7.372, "beta": 109.41}, "sites": [["Sr", "1a", 0, 0, 0], ["Ca", "1e", 0.5, 0.5, 0], ["Ca", "1g", 0.5, 0, 0.5], ["Pu", "1f", 0, 0.5, 0.5], ["Se", "2m", 0.2564, 0, 0.7476], ["Se", "2n", 0.2606, 0.5, 0.2579]], "relaxed_in": "r²SCAN+rVV10", "before_relaxation": {"source": "a calculated one from the Alexandria database", "space_group": "P2/m", "cell": {"a": 7.394, "b": 4.26, "c": 7.418, "beta": 109.58}, "sites": [["Sr", "1a", 0, 0, 0], ["Ca", "1e", 0.5, 0.5, 0], ["Ca", "1g", 0.5, 0, 0.5], ["Pu", "1f", 0, 0.5, 0.5], ["Se", "2m", 0.2532, 0, 0.7444], ["Se", "2n", 0.2593, 0.5, 0.2591]]}}, "notes_on_the_results": {"notes": ["Through its 6 Se, Sr shares edges with 2 Sr, 6 Ca and 4 Pu, and corners with 6 Ca. Through its 6 Se, Ca1 shares edges with 4 Sr, 6 Ca and 2 Pu, and corners with 6 Pu. Through its 6 Se, Ca2 shares edges with 2 Sr, 6 Ca and 4 Pu, and corners with 6 Sr. Through its 6 Se, Pu shares edges with 4 Sr, 6 Ca and 2 Pu, and corners with 6 Ca.", "The formation energy is relative to fcc Sr (ferromagnetic in r²SCAN+rVV10, unlike the real metal; the moments lower that metal by about 8 meV per Sr atom), fcc Ca, distorted δ-Pu (not its usual form, antiferromagnetic in r²SCAN+rVV10, unlike the real metal) and trigonal Se.", "It has no gap, as the valence and conduction bands overlap, by at least 0.59 eV. DFT can miss strong correlation in the 5f bands of plutonium, so the real states at the Fermi level may be quite different.", "With spin–orbit coupling it has no gap, as the valence and conduction bands, of both spins together, overlap by at least 0.53 eV. Without it there is none, as they overlap by at least 0.59 eV. The two overlaps come from different k-points, so a change in them needn't all be the coupling's. Spin–orbit coupling's change in the states at the Fermi level is so large that it may come from a sharp peak in the density of states, and is then unreliable."]}, "run_times": {"relaxation_and_ground_state": ["The learned potential PET-OMat, first guess at the structure, which DFT may not use (8 atoms): 10 s on 4 vCPUs (AMD EPYC).", "r²SCAN+rVV10 single point (8 atoms, 48 k-points, spin-polarised): 75 s on 4 vCPUs (Intel Xeon).", "r²SCAN+rVV10 single point, 16 runs (spin-polarised): from 23 s (8 atoms, 224 k-points, light settings) to 2.2 min (16 atoms, 192 k-points) on 16 vCPUs (Intel Xeon), summing to 13 min.", "r²SCAN+rVV10 relaxation (8 atoms, 200 k-points, spin-polarised, 5 steps): 2.6 min on 16 vCPUs (Intel Xeon).", "r²SCAN+rVV10 single point with band energies, 4 runs (8 atoms, 384 k-points, spin-polarised): from 71 s (bands at 40 k-points) to 2.0 min (bands at 299 k-points) on 16 vCPUs (Intel Xeon), summing to 6.6 min.", "r²SCAN+rVV10 single point with density of states (8 atoms, 96 k-points, 768-point k-mesh for the density of states, spin-polarised): 53 s on 16 vCPUs (Intel Xeon).", "r²SCAN+rVV10+SOC single point with density of states (8 atoms, 96 k-points, 768-point k-mesh for the density of states): 4.6 min on 16 vCPUs (Intel Xeon).", "r²SCAN+rVV10+SOC single point with band energies (8 atoms, 96 k-points, bands at 20 k-points): 2.7 min on 16 vCPUs (AMD EPYC).", "Together these used 8.2 vCPU-hours."]}}